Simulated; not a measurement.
{"material": "ZrPt₃ on AlGaN₂(10-10)", "family": "contacts to nitride semiconductors", "design": {"semiconductor": "AlGaN2", "face": "(10-10)", "contact": "ZrPt3"}, "name": "ZrPt₃ on AlGaN₂(10-10)", "semiconductor": "AlGaN2", "semiconductor_face": "(10-10)", "contact": "ZrPt3", "contact_structure": "relaxed from COD 1522858", "contact_space_group": "Pm-3m", "spin": "none, so any magnetic order is left out", "terminating_element": null, "segregated_element": null, "method": "Periodic cells of alternating semiconductor and contact, each with two interfaces and its own orientation of the contact, which takes the strain. The learned potential PET-MAD chose each cell's endings and arrangement. Our DFT code then relaxed all but the semiconductor's middle in r²SCAN (PAW, 480 eV). A barrier joins r²SCAN's Fermi level to the bulk's HSE06 band edges through the electrostatic potential in that middle, with spin–orbit coupling in the valence edge. It is the named face's, and the interface energy is the mean of that face's and the opposite one's. The interface energy is against the bulk semiconductor and the strained contact, whose strain energy is the learned potential's, at the chemical potentials given, which are in the middle of any range that is left free, and against the pure element for any added atoms. That with no reservoir has each cell at the potentials that favour it least, of those that the two crystals allow with the difference between the two mixed elements held as given. A relaxation has settled once its forces are under 0.12 eV/Å and the next step promises under 0.03 eV, or once they are under 0.35 eV/Å and two steps have gained under 0.03 eV.", "check_against_measurements": {"summary": "This method failed its comparison with measurements on such contacts. Against published electron barriers of 13 contacts on GaN and AlN, it was 1.16 eV off (root mean square), though studies of n-type and p-type layers differ by more than that among themselves. Within one study, the difference between two contacts was 1.00 eV off, which is worse than the 0.42 eV of predicting none. AlGaN₂, BN, most compounds and interface energies are unchecked. That comparison came before the search was made to favour stoichiometric faces, and a rerun of most of its cases was still worse than predicting none. The calculated gaps of GaN and AlN are 3.15 and 5.61 eV, against a measured 3.43 (Liu et al., MRS Proceedings) and 6.02 (Physical Review B 82, 075208, 2010). So these values are this method's, and aren't known to be a real contact's.", "properties": {}}, "notes": ["this face is nonpolar, but the ordered crystal's two sides differ, so the barrier is one side's, and is rough, as the potential's slope in the semiconductor's middle is followed in a straight line to the face", "every interface is clean and at 0 K; the search lets the outer 3 to 4 Å of each crystal mix, which for a reactive metal can take up most or all of the contact, as that may be only 11 Å thick", "the search is short and can miss the lowest arrangement, and the barriers have no image lowering or band bending", "the k-mesh is shifted to leave out the zone's centre, so states at a band's very edge aren't sampled; a negative barrier means that the Fermi level lies in the band, and its size is rough", "VASP supplied the band edges' small steps from the k-mesh to the true extrema, and the spin–orbit shift", "the two mixed elements' chemical potentials differ as the energies of formation of AlN and GaN do, or as nearly as the contact allows", "in choosing the cells, any more or less N than a stoichiometric face has was priced at whichever end of the semiconductor's range of chemical potentials favours it least", "AlGaN₂ is an ordered crystal, which stands for the alloy with equal parts"], "caution": "Some of these results are doubtful; see the notes after them.", "electron_barrier_eV": 2.15, "hole_barrier_eV": 2.03, "hse06_band_gap_eV": 4.18, "interface_energy_J_per_m2": 1.55, "interface_energy_with_no_reservoir_J_per_m2": 2.75, "values_are": "means over the cells", "cells_without_a_result": 0, "barrier_standard_error_eV": 0.27, "barrier_standard_error_is": "from the 0.27 eV by which such a contact's cells usually scatter", "chemical_potentials_against_the_elements_eV": {"Al": -2.6, "Ga": -0.65, "N": -0.65, "Zr": -2.22, "Pt": -0.74}, "cells": [{"contact_face": "(100)", "contact_strains_percent": [6.0, -6.5], "area_angstrom2": 64.1, "formula": "Al36Ga40N76Pt38Zr17", "electron_barrier_eV": 2.15, "hole_barrier_eV": 2.03, "interface_energy_J_per_m2": 1.55, "rough_electron_barrier_at_the_opposite_face_eV": 1.51, "k_mesh": [4, 4, 1], "largest_force_eV_per_angstrom": 0.04, "relaxation_settled": true, "thickest_mixed_layer_angstrom": 4.2, "contact_atoms": 55, "contact_atoms_over_3.6_angstrom_from_the_semiconductors": 29, "structure_from_the_learned_potential": {"lattice_angstrom": [[3.145, 5.098, 0.0], [-9.436, 5.098, 0.0], [0.524, 0.768, 41.05]], "species": ["Pt", "Pt", "Pt", "Pt", "Pt", "Pt", "Pt", "Ga", "Ga", "Pt", "Pt", "Pt", "Zr", "Zr", "Zr", "Zr", "N", "N", "N", "Ga", "Ga", "N", "Zr", "Al", "Al", "N", "Al", "N", "N", "Al", "N", "Ga", "N", "N", "N", "Ga", "N", "Ga", "Ga", "N", "Al", "Al", "N", "Al", "Al", "N", "N", "N", "N", "N", "N", "Ga", "Ga", "Ga", "Ga", "Al", "N", "Al", "N", "Al", "N", "Al", "N", "Ga", "N", "Ga", "N", "Ga", "N", "Ga", "N", "Al", "N", "Al", "N", "Al", "N", "Al", "N", "Ga", "N", "Ga", "N", "Ga", "N", "Ga", "N", "Al", "N", "Al", "N", "Al", "N", "Al", "N", "Ga", "N", "Ga", "N", "Ga", "N", "Ga", "N", "Al", "N", "Al", "N", "Al", "N", "Al", "N", "Ga", "N", "Ga", "N", "Ga", "N", "Ga", "N", "Al", "N", "Al", "N", "Al", "N", "Al", "N", "Ga", "N", "Ga", "N", "Ga", "N", "Ga", "N", "Al", "Al", "Al", "N", "Al", "N", "N", "N", "Ga", "N", "N", "Ga", "N", "N", "Ga", "Ga", "N", "N", "Al", "Al", "Al", "Al", "N", "N", "N", "N", "N", "N", "Ga", "Ga", "Ga", "Ga", "Zr", "Zr", "Zr", "Pt", "Pt", "Pt", "Pt", "Zr", "Pt", "Pt", "Pt", "Pt", "Pt", "Pt", "Pt", "Pt", "Pt", "Pt", "Pt", "Pt", "Zr", "Zr", "Zr", "Zr", "Pt", "Pt", "Pt", "Pt", "Pt", "Pt", "Pt", "Pt", "Pt", "Pt", "Pt", "Pt", "Zr", "Zr", "Zr", "Zr"], "cartesian_positions_angstrom": [[-4.659, 3.015, -17.581], [-5.623, 6.605, -17.256], [-0.782, 4.389, -17.278], [-7.166, 4.341, -17.302], [-0.286, 0.344, -17.153], [1.468, 2.893, -17.084], [-3.168, 5.569, -16.884], [0.446, 6.607, -16.913], [-3.134, 7.925, -15.54], [-0.804, 2.453, -15.43], [-5.692, 8.404, -15.34], [-3.789, 3.162, -15.08], [-7.948, 5.805, -14.673], [-1.666, 4.863, -14.598], [-4.671, 5.683, -14.445], [1.571, 5.103, -14.379], [-6.372, 5.678, -13.227], [-0.163, 5.524, -13.19], [-3.022, 5.802, -13.174], [-6.546, 7.758, -13.17], [0.086, 2.546, -13.141], [-0.023, 0.536, -13.11], [-1.444, 7.363, -12.808], [-6.284, 5.054, -11.409], [-3.168, 5.069, -11.388], [-3.008, 8.271, -11.409], [-0.003, 5.033, -11.345], [-6.281, 8.278, -11.354], [-3.242, 3.161, -11.36], [-6.281, 10.166, -11.323], [-0.038, 3.152, -11.333], [-4.638, 7.623, -10.543], [-1.583, 5.688, -10.478], [-4.715, 5.666, -10.483], [-7.843, 5.636, -10.467], [-1.645, 2.496, -10.478], [1.554, 5.635, -10.458], [-7.856, 7.591, -10.429], [-1.6, 7.676, -10.202], [-4.704, 8.28, -8.686], [-1.577, 5.082, -8.622], [-7.852, 5.078, -8.632], [-1.584, 3.19, -8.66], [1.569, 5.086, -8.622], [-4.719, 5.148, -8.619], [1.568, 3.195, -8.645], [-4.715, 3.254, -8.492], [0.002, 0.565, -7.737], [-0.006, 5.671, -7.728], [-3.137, 5.69, -7.725], [-6.296, 5.684, -7.726], [-6.285, 7.646, -7.736], [-0.003, 2.53, -7.729], [-3.175, 7.649, -7.675], [-3.118, 2.536, -7.674], [-3.144, 5.109, -5.892], [-3.139, 3.217, -5.89], [-0.0, 5.098, -5.894], [-0.002, 3.205, -5.92], [-6.292, 5.115, -5.894], [-3.153, 8.319, -5.888], [0.002, 0.006, -5.899], [-6.289, 8.306, -5.92], [-4.718, 2.55, -4.994], [-1.573, 5.681, -4.994], [-1.573, 2.55, -4.994], [1.573, 5.681, -4.994], [-4.718, 7.647, -4.994], [-4.718, 5.681, -4.994], [1.573, 2.55, -4.994], [-7.864, 5.681, -4.994], [-1.573, 5.109, -3.178], [-1.573, 3.217, -3.178], [1.573, 5.109, -3.178], [1.573, 3.217, -3.178], [-4.718, 5.109, -3.178], [-4.718, 3.217, -3.178], [-7.864, 5.109, -3.178], [-4.718, 8.314, -3.178], [-3.145, 2.55, -2.27], [0.0, 5.681, -2.27], [0.0, 2.55, -2.27], [0.0, 0.584, -2.27], [-3.145, 7.647, -2.27], [-3.145, 5.681, -2.27], [-6.291, 7.647, -2.27], [-6.291, 5.681, -2.27], [0.0, 5.109, -0.454], [0.0, 3.217, -0.454], [0.0, 0.012, -0.454], [-6.291, 8.314, -0.454], [-3.145, 5.109, -0.454], [-3.145, 3.217, -0.454], [-6.291, 5.109, -0.454], [-3.145, 8.314, -0.454], [-1.573, 2.55, 0.454], [1.573, 5.681, 0.454], [1.573, 2.55, 0.454], [-7.864, 5.681, 0.454], [-4.718, 2.55, 0.454], [-1.573, 5.681, 0.454], [-4.718, 7.647, 0.454], [-4.718, 5.681, 0.454], [1.573, 5.109, 2.27], [1.573, 3.217, 2.27], [-7.864, 5.109, 2.27], [-4.718, 8.314, 2.27], [-1.573, 5.109, 2.27], [-1.573, 3.217, 2.27], [-4.718, 5.109, 2.27], [-4.718, 3.217, 2.27], [0.0, 2.55, 3.178], [0.0, 0.584, 3.178], [-6.291, 7.647, 3.178], [-6.291, 5.681, 3.178], [-3.145, 2.55, 3.178], [0.0, 5.681, 3.178], [-3.145, 7.647, 3.178], [-3.145, 5.681, 3.178], [0.0, 0.012, 4.994], [-6.291, 8.314, 4.994], [-6.291, 5.109, 4.994], [-3.145, 8.314, 4.994], [0.0, 5.109, 4.994], [0.0, 3.217, 4.994], [-3.145, 5.109, 4.994], [-3.145, 3.217, 4.994], [1.575, 2.545, 5.881], [-7.861, 5.679, 5.906], [-4.712, 7.652, 5.907], [-4.72, 5.684, 5.906], [-1.577, 2.552, 5.886], [1.572, 5.69, 5.895], [-4.72, 2.557, 5.909], [-1.575, 5.692, 5.903], [1.575, 5.112, 7.698], [-4.724, 5.107, 7.71], [-1.58, 5.118, 7.707], [1.584, 3.22, 7.69], [-7.857, 5.103, 7.718], [-1.587, 3.227, 7.703], [-4.698, 8.306, 7.747], [-4.724, 3.212, 7.755], [0.002, 2.553, 8.553], [-0.002, 0.602, 8.598], [-0.001, 5.695, 8.607], [-6.296, 7.642, 8.604], [-3.161, 5.681, 8.629], [-6.283, 5.67, 8.642], [-3.134, 2.55, 8.63], [-3.138, 7.65, 8.693], [-0.014, 3.243, 10.334], [-6.291, 8.396, 10.381], [-0.024, 5.114, 10.397], [-3.209, 5.068, 10.405], [-9.41, 5.175, 10.418], [-6.26, 5.124, 10.471], [-3.132, 3.167, 10.496], [-3.107, 8.315, 10.601], [-7.832, 5.857, 11.252], [-1.634, 5.544, 11.292], [1.564, 5.687, 11.335], [-4.711, 5.74, 11.347], [1.539, 2.797, 11.343], [-4.793, 7.692, 11.398], [-1.48, 2.58, 11.413], [-1.491, 7.548, 11.49], [-2.034, 4.909, 13.289], [-7.665, 5.945, 13.309], [1.55, 5.503, 13.468], [-5.852, 8.584, 13.521], [-4.836, 5.721, 13.624], [0.019, 3.018, 13.644], [-0.668, 7.203, 13.832], [-3.162, 8.226, 13.997], [-0.35, 4.996, 15.617], [-1.882, 2.527, 15.659], [0.373, 1.092, 15.649], [-2.706, 6.247, 15.719], [1.943, 3.589, 15.684], [-6.576, 5.142, 15.759], [-4.205, 3.91, 15.76], [-5.084, 7.502, 15.843], [0.046, 3.089, 17.718], [-5.45, 9.495, 17.729], [-4.653, 5.689, 17.847], [-0.723, 6.918, 17.683], [1.618, 5.636, 17.606], [-7.055, 6.921, 17.839], [-3.054, 8.265, 17.677], [-2.313, 4.334, 17.777], [0.441, 1.187, 19.777], [-5.037, 7.62, 19.77], [-4.266, 3.726, 19.734], [-0.316, 5.017, 19.717], [-1.892, 2.462, 19.764], [2.046, 3.791, 19.752], [-6.652, 4.969, 19.806], [-2.668, 6.34, 19.723], [-0.017, 3.062, 21.816], [-5.449, 9.483, 21.826], [-4.668, 5.664, 21.659], [-0.7, 6.926, 21.655], [1.604, 5.57, 21.84], [-7.029, 7.006, 21.827], [-3.15, 8.085, 21.903], [-2.196, 4.541, 21.766]]}, "structure_relaxed_in_r2scan": {"lattice_angstrom": [[3.145, 5.098, 0.0], [-9.436, 5.098, 0.0], [0.524, 0.694, 41.017]], "species": ["Pt", "Pt", "Pt", "Pt", "Pt", "Pt", "Pt", "Ga", "Ga", "Pt", "Pt", "Pt", "Zr", "Zr", "Zr", "Zr", "N", "N", "N", "Ga", "Ga", "N", "Zr", "Al", "Al", "N", "Al", "N", "N", "Al", "N", "Ga", "N", "N", "N", "Ga", "N", "Ga", "Ga", "N", "Al", "Al", "N", "Al", "Al", "N", "N", "N", "N", "N", "N", "Ga", "Ga", "Ga", "Ga", "Al", "N", "Al", "N", "Al", "N", "Al", "N", "Ga", "N", "Ga", "N", "Ga", "N", "Ga", "N", "Al", "N", "Al", "N", "Al", "N", "Al", "N", "Ga", "N", "Ga", "N", "Ga", "N", "Ga", "N", "Al", "N", "Al", "N", "Al", "N", "Al", "N", "Ga", "N", "Ga", "N", "Ga", "N", "Ga", "N", "Al", "N", "Al", "N", "Al", "N", "Al", "N", "Ga", "N", "Ga", "N", "Ga", "N", "Ga", "N", "Al", "N", "Al", "N", "Al", "N", "Al", "N", "Ga", "N", "Ga", "N", "Ga", "N", "Ga", "N", "Al", "Al", "Al", "N", "Al", "N", "N", "N", "Ga", "N", "N", "Ga", "N", "N", "Ga", "Ga", "N", "N", "Al", "Al", "Al", "Al", "N", "N", "N", "N", "N", "N", "Ga", "Ga", "Ga", "Ga", "Zr", "Zr", "Zr", "Pt", "Pt", "Pt", "Pt", "Zr", "Pt", "Pt", "Pt", "Pt", "Pt", "Pt", "Pt", "Pt", "Pt", "Pt", "Pt", "Pt", "Zr", "Zr", "Zr", "Zr", "Pt", "Pt", "Pt", "Pt", "Pt", "Pt", "Pt", "Pt", "Pt", "Pt", "Pt", "Pt", "Zr", "Zr", "Zr", "Zr"], "cartesian_positions_angstrom": [[-4.634, 3.003, -17.553], [-5.556, 6.707, -17.311], [-0.752, 4.418, -17.277], [-7.114, 4.4, -17.279], [-0.244, 0.382, -17.194], [1.464, 2.874, -17.098], [-3.137, 5.604, -16.872], [0.516, 6.642, -16.974], [-3.147, 7.952, -15.541], [-0.803, 2.483, -15.444], [-5.693, 8.472, -15.368], [-3.766, 3.119, -15.056], [-7.966, 5.826, -14.677], [-1.676, 4.862, -14.6], [-4.67, 5.658, -14.451], [1.578, 5.182, -14.345], [-6.349, 5.703, -13.223], [-0.164, 5.56, -13.148], [-3.027, 5.818, -13.177], [-6.533, 7.786, -13.202], [0.119, 2.604, -13.16], [-0.044, 0.595, -13.07], [-1.418, 7.361, -12.819], [-6.285, 5.066, -11.42], [-3.167, 5.091, -11.386], [-3.008, 8.284, -11.392], [-0.003, 5.049, -11.328], [-6.275, 8.295, -11.357], [-3.24, 3.185, -11.342], [-6.283, 10.182, -11.319], [-0.036, 3.174, -11.324], [-4.64, 7.636, -10.553], [-1.584, 5.702, -10.453], [-4.718, 5.679, -10.475], [-7.841, 5.653, -10.455], [-1.637, 2.511, -10.487], [1.556, 5.654, -10.436], [-7.851, 7.608, -10.445], [-1.599, 7.697, -10.209], [-4.704, 8.288, -8.675], [-1.58, 5.089, -8.627], [-7.852, 5.086, -8.641], [-1.584, 3.197, -8.648], [1.568, 5.094, -8.624], [-4.72, 5.154, -8.629], [1.569, 3.201, -8.639], [-4.714, 3.26, -8.484], [0.004, 0.57, -7.731], [-0.007, 5.676, -7.72], [-3.14, 5.695, -7.719], [-6.296, 5.689, -7.721], [-6.284, 7.649, -7.741], [-0.002, 2.535, -7.735], [-3.174, 7.654, -7.682], [-3.119, 2.541, -7.678], [-3.146, 5.11, -5.899], [-3.139, 3.217, -5.884], [-0.002, 5.099, -5.9], [-0.002, 3.205, -5.915], [-6.292, 5.116, -5.901], [-3.152, 8.318, -5.883], [0.002, 0.007, -5.905], [-6.288, 8.307, -5.916], [-4.718, 2.55, -4.994], [-1.573, 5.681, -4.994], [-1.573, 2.55, -4.994], [1.573, 5.681, -4.994], [-4.718, 7.647, -4.994], [-4.718, 5.681, -4.994], [1.573, 2.55, -4.994], [-7.864, 5.681, -4.994], [-1.573, 5.109, -3.178], [-1.573, 3.217, -3.178], [1.573, 5.109, -3.178], [1.573, 3.217, -3.178], [-4.718, 5.109, -3.178], [-4.718, 3.217, -3.178], [-7.864, 5.109, -3.178], [-4.718, 8.314, -3.178], [-3.145, 2.55, -2.27], [0.0, 5.681, -2.27], [0.0, 2.55, -2.27], [0.0, 0.584, -2.27], [-3.145, 7.647, -2.27], [-3.145, 5.681, -2.27], [-6.291, 7.647, -2.27], [-6.291, 5.681, -2.27], [0.0, 5.109, -0.454], [0.0, 3.217, -0.454], [0.0, 0.012, -0.454], [-6.291, 8.314, -0.454], [-3.145, 5.109, -0.454], [-3.145, 3.217, -0.454], [-6.291, 5.109, -0.454], [-3.145, 8.314, -0.454], [-1.573, 2.55, 0.454], [1.573, 5.681, 0.454], [1.573, 2.55, 0.454], [-7.864, 5.681, 0.454], [-4.718, 2.55, 0.454], [-1.573, 5.681, 0.454], [-4.718, 7.647, 0.454], [-4.718, 5.681, 0.454], [1.573, 5.109, 2.27], [1.573, 3.217, 2.27], [-7.864, 5.109, 2.27], [-4.718, 8.314, 2.27], [-1.573, 5.109, 2.27], [-1.573, 3.217, 2.27], [-4.718, 5.109, 2.27], [-4.718, 3.217, 2.27], [0.0, 2.55, 3.178], [0.0, 0.584, 3.178], [-6.291, 7.647, 3.178], [-6.291, 5.681, 3.178], [-3.145, 2.55, 3.178], [0.0, 5.681, 3.178], [-3.145, 7.647, 3.178], [-3.145, 5.681, 3.178], [0.0, 0.012, 4.994], [-6.291, 8.314, 4.994], [-6.291, 5.109, 4.994], [-3.145, 8.314, 4.994], [0.0, 5.109, 4.994], [0.0, 3.217, 4.994], [-3.145, 5.109, 4.994], [-3.145, 3.217, 4.994], [1.577, 2.545, 5.887], [-7.861, 5.68, 5.898], [-4.712, 7.653, 5.92], [-4.72, 5.687, 5.898], [-1.579, 2.552, 5.89], [1.572, 5.691, 5.884], [-4.721, 2.558, 5.921], [-1.576, 5.695, 5.893], [1.575, 5.114, 7.697], [-4.728, 5.115, 7.714], [-1.584, 5.123, 7.707], [1.587, 3.222, 7.682], [-7.856, 5.11, 7.722], [-1.595, 3.232, 7.69], [-4.699, 8.311, 7.75], [-4.728, 3.217, 7.755], [-0.003, 2.555, 8.54], [-0.002, 0.608, 8.584], [-0.001, 5.704, 8.586], [-6.298, 7.656, 8.629], [-3.163, 5.69, 8.618], [-6.285, 5.686, 8.633], [-3.135, 2.556, 8.641], [-3.141, 7.655, 8.713], [-0.037, 3.249, 10.295], [-6.301, 8.413, 10.396], [-0.029, 5.116, 10.384], [-3.218, 5.074, 10.408], [-9.406, 5.19, 10.42], [-6.256, 5.14, 10.474], [-3.136, 3.172, 10.495], [-3.106, 8.33, 10.586], [-7.823, 5.884, 11.241], [-1.636, 5.558, 11.254], [1.562, 5.686, 11.309], [-4.714, 5.784, 11.324], [1.496, 2.821, 11.327], [-4.8, 7.748, 11.446], [-1.478, 2.573, 11.414], [-1.49, 7.541, 11.492], [-1.942, 4.945, 13.258], [-7.597, 6.009, 13.283], [1.569, 5.477, 13.445], [-5.678, 8.736, 13.602], [-4.796, 5.632, 13.563], [0.01, 2.995, 13.614], [-0.59, 7.172, 13.813], [-3.064, 8.22, 14.008], [-0.325, 4.955, 15.641], [-1.842, 2.474, 15.657], [0.387, 0.988, 15.632], [-2.685, 6.212, 15.706], [1.945, 3.503, 15.619], [-6.564, 5.089, 15.752], [-4.155, 3.868, 15.748], [-5.074, 7.441, 15.844], [0.069, 3.021, 17.684], [-5.425, 9.431, 17.736], [-4.63, 5.632, 17.827], [-0.692, 6.867, 17.685], [1.634, 5.552, 17.577], [-7.03, 6.871, 17.807], [-3.033, 8.205, 17.653], [-2.27, 4.303, 17.755], [0.456, 1.121, 19.73], [-5.016, 7.558, 19.756], [-4.238, 3.682, 19.707], [-0.301, 4.944, 19.704], [-1.878, 2.403, 19.721], [2.049, 3.709, 19.736], [-6.619, 4.925, 19.785], [-2.65, 6.281, 19.703], [-0.003, 2.996, 21.754], [-5.424, 9.457, 21.785], [-4.618, 5.61, 21.658], [-0.686, 6.864, 21.612], [1.638, 5.529, 21.772], [-7.0, 6.942, 21.806], [-3.104, 8.093, 21.84], [-2.189, 4.459, 21.758]]}}], "notes_on_the_results": {"notes": ["in its cell the two crystals have mixed, so the interface isn't abrupt: the barrier there is that of the mixed layer found, and not of the contact's own crystal and face, and the interface energy includes the heat of that reaction, as far as this thin cell and short search let it go", "the search could add or remove atoms at the chemical potentials given, as if from a reservoir, and the interface energy includes what that gained; had the two crystals been their only source, with pure elements left over or the alloy's proportions shifted, the same cells would give 2.75 J/m², or less if those elements reacted in turn"]}, "run_times": ["structure search with the learned potential PET-MAD (207 atoms): 1,011 s on 16 vCPUs (AMD EPYC).", "r²SCAN relaxation in our DFT code (207 atoms): 364 s on 16 vCPUs (AMD EPYC).", "r²SCAN single point in our DFT code (207 atoms): 1,592 s on 16 vCPUs (AMD EPYC)."]}